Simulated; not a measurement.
{"formula": "SrZnOSe", "space_group": "Cmc2_1", "property": "refractive index and optical absorption", "method": {"name": "r²SCAN by independent particles, moved to HSE06's gap, without excitons, local fields, phonons or spin–orbit coupling", "program": "dft", "known_error": "In our tests on 54 crystals with direct gaps over 1.2 eV, it missed the refractive index measured below the gap by 3% on average, while Abbe numbers were about a quarter too high, and absorption near the edge was often only half the measured."}, "notes": ["The onsets share the error of HSE06's gap. In our tests on 150 semiconductors to which it gave 1 to 4 eV, HSE06 missed the measured gap by 0.3 eV on average, and was up to about 1 eV too narrow in ionic ones.", "The remaining notes are on the crystal's structure and ground state.", "The gap in r²SCAN is typically 20 to 30% too narrow, by our tests."], "caution": "Some of these results are doubtful; see the notes after them.", "values": {"refractive_index_at_long_wavelengths": 2.12, "electronic_permittivity": 4.51, "refractive_index_at_589_nm": 2.21, "refractive_index_at_589_nm_by_polarisation": {"along a": 2.32, "along b": 2.16, "along c": 2.14}, "birefringence_at_long_wavelengths": 0.142, "birefringence_at_589_nm": 0.178, "abbe_number": 17, "onset_of_direct_absorption_at_1_per_μm_eV": 3.27, "onset_above_band_gap_eV": 0.07, "onset_of_direct_absorption_at_10_per_μm_eV": 4.27, "direct_absorption_at_589_nm_per_μm": 0, "efficiency_of_an_ideal_solar_cell_0.5_μm_thick_by_direct_absorption_percent": 2.4}, "structure": {"cell": {"a": 4.055, "b": 13.526, "c": 6.13}, "sites": [["Sr", "4a", 0, 0.1484, 0], ["Zn", "4a", 0, 0.4393, 0.0967], ["O", "4a", 0, 0.4432, 0.4184], ["Se", "4a", 0, 0.1629, 0.4999]], "relaxed_in": "r²SCAN", "starting_structure": "a calculated one from the Open Quantum Materials Database"}, "ground_state": {"method": "r²SCAN", "program": "dft", "energy_above_hull_meV_per_atom": 21, "magnetic_order": "none"}, "notes_on_the_results": {"notes": ["Every transition is moved up by 0.57 eV, which makes the least direct gap 3.20 eV, as in HSE06. That is also its band gap.", "The transition across r²SCAN's least direct gap, at Γ, is allowed: its Kane energy 2|p|²/m is 3.71 eV, as a mean over polarisations (11 along a, 0.00 along b and 0.00 along c). Another strong transition lies only 0.11 eV higher, and isn't counted.", "Some polarisation reaches 1 per μm at 3.21 eV, and at 3.47 eV all of them do, a spread of 0.26 eV. By axis, it is first reached at 3.21 eV along a, 3.33 eV along b and 3.47 eV along c.", "Up to 10 eV, the mean ε₂, smoothed by 0.1 eV, has peaks of 6.3 at 5.4 eV and 6.8 at 7.2 eV.", "Sunlight (AM1.5G) offers 1.1 mA/cm² above the band gap of 3.20 eV, of which a film 500 nm thick on a mirror, with no reflection at its front, absorbs 0.9. With only the radiative loss of a perfect absorber with that gap, a film's efficiency would be 2.4%.", "Spin–orbit coupling, which is left out, narrows the band gap by 0.05 eV, and may move the onsets by as much.", "The remaining notes are on the crystal's structure and ground state.", "Another structure of this formula, one from OQMD in space group P6_3mc, lies 21 meV per atom below the crystal."]}, "run_times": {"this_property": ["HSE06 single point with band energies (8 atoms, 72 k-points, bands at 2 k-points): 18 s on 16 vCPUs (AMD EPYC).", "r²SCAN single point with independent-particle optics (8 atoms, 120 k-points, 60-point k-mesh for the optics, 87 bands, k·p interpolation between the k-points): 48 s on 4 vCPUs (AMD EPYC).", "r²SCAN single point with independent-particle optics (8 atoms, 120 k-points, 1 k-point for the optics, 26 empty bands): 15 s on 4 vCPUs (AMD EPYC).", "Together these used 9.0 vCPU-minutes."]}}